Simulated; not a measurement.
{"material": "Ta₅B₆ on GaP(001)", "family": "metallic compounds on III–V and II–VI semiconductors", "design": {"semiconductor": "GaP", "face": "(001)", "contact": "Ta5B6"}, "name": "Ta₅B₆ on GaP(001)", "semiconductor": "GaP", "semiconductor_face": "(001)", "contact": "Ta5B6", "contact_structure": "relaxed from COD 1511648", "contact_space_group": "Cmmm", "spin": "none, so any magnetic order is left out", "terminating_element": null, "segregated_element": null, "method": "Periodic cells of alternating semiconductor and contact, each with two interfaces and its own orientation of the contact, which takes the strain. The learned potential PET-MAD chose each cell's endings and arrangement. Our DFT code then relaxed all but the semiconductor's middle in r²SCAN (PAW, 480 eV). A barrier joins r²SCAN's Fermi level to the bulk's HSE06 band edges through the electrostatic potential in that middle, with spin–orbit coupling in the valence edge. It and the interface energy are means of the cell's two interfaces. The interface energy is against the bulk semiconductor and the strained contact, whose strain energy is the learned potential's, at the chemical potentials given, which are in the middle of any range that is left free, and against the pure element for any added atoms. That with no reservoir has each cell at the potentials that favour it least, of those that the two crystals allow. A relaxation has settled once its forces are under 0.12 eV/Å and the next step promises under 0.03 eV, or once they are under 0.35 eV/Å and two steps have gained under 0.03 eV.", "check_against_measurements": {"summary": "This method failed its comparison with measurements on such contacts. Against 47 published barriers of cleanly laid contacts on III–V crystals, nearly all pure metals and two on an antimony-covered face, it was 0.30 eV off (root mean square), and 0.19 eV too low on average. The difference between two contacts on one crystal was 0.22 eV off, which is worse than the 0.17 eV of predicting none, though the difference between two semiconductors under one metal did beat that. These compounds, the ordered alloys and interface energies are unchecked. So these values are this method's, and aren't known to be a real contact's.", "properties": {}}, "notes": ["with one cell, the barrier is that of the arrangement found, and another search could give a different one", "every interface is clean and at 0 K; the search lets the outer 3 to 4 Å of each crystal mix, which for a reactive metal can take up most or all of the contact, as that may be only 11 Å thick", "the search is short and can miss the lowest arrangement, and the barriers have no image lowering or band bending", "the k-mesh is shifted to leave out the zone's centre, so states at a band's very edge aren't sampled; a negative barrier means that the Fermi level lies in the band, and its size is rough", "VASP supplied the band edges' small steps from the k-mesh to the true extrema, and the spin–orbit shift"], "caution": "Some of these results are doubtful; see the notes after them.", "electron_barrier_eV": 1.12, "hole_barrier_eV": 1.11, "hse06_band_gap_eV": 2.23, "interface_energy_J_per_m2": 1.4, "interface_energy_with_no_reservoir_J_per_m2": 3.21, "values_are": "means over the cells", "cells_without_a_result": 0, "barrier_standard_error_eV": 0.14, "barrier_standard_error_is": "from the 0.14 eV by which such a contact's cells usually scatter", "chemical_potentials_against_the_elements_eV": {"Ga": -0.53, "P": -0.53, "Ta": -0.93, "B": -0.78}, "cells": [{"contact_face": "(010)", "contact_strains_percent": [5.8, -1.2], "area_angstrom2": 118.8, "formula": "B66Ga64P76Ta77", "electron_barrier_eV": 1.12, "hole_barrier_eV": 1.11, "interface_energy_J_per_m2": 1.4, "k_mesh": [4, 2, 1], "largest_force_eV_per_angstrom": 0.066, "relaxation_settled": true, "thickest_mixed_layer_angstrom": 0.0, "contact_atoms": 143, "contact_atoms_over_3.6_angstrom_from_the_semiconductors": 101, "structure_from_the_learned_potential": {"lattice_angstrom": [[-7.707, 0.0, 0.0], [-3.854, -15.415, 0.0], [2.542, 6.372, 37.733]], "species": ["B", "B", "B", "B", "B", "B", "B", "B", "B", "B", "B", "Ta", "Ta", "Ta", "Ta", "Ta", "Ta", "Ta", "Ta", "Ta", "Ta", "Ta", "Ta", "Ta", "Ta", "Ta", "Ta", "Ta", "Ta", "Ta", "Ta", "Ta", "Ta", "P", "P", "P", "P", "P", "P", "P", "P", "P", "P", "Ga", "Ga", "Ga", "Ga", "Ga", "Ga", "Ga", "Ga", "P", "P", "P", "P", "P", "P", "P", "P", "Ga", "Ga", "Ga", "Ga", "Ga", "Ga", "Ga", "Ga", "P", "P", "P", "P", "P", "P", "P", "P", "Ga", "Ga", "Ga", "Ga", "Ga", "Ga", "Ga", "Ga", "P", "P", "P", "P", "P", "P", "P", "P", "Ga", "Ga", "Ga", "Ga", "Ga", "Ga", "Ga", "Ga", "P", "P", "P", "P", "P", "P", "P", "P", "Ga", "Ga", "Ga", "Ga", "Ga", "Ga", "Ga", "Ga", "P", "P", "P", "P", "P", "P", "P", "P", "Ga", "Ga", "Ga", "Ga", "Ga", "Ga", "Ga", "Ga", "P", "P", "P", "P", "P", "P", "P", "P", "Ga", "Ga", "Ga", "Ga", "Ga", "Ga", "Ga", "Ga", "P", "P", "P", "P", "P", "P", "P", "P", "Ga", "Ga", "Ga", "Ga", "Ga", "Ga", "Ga", "Ga", "P", "P", "P", "P", "P", "P", "P", "P", "P", "P", "Ta", "Ta", "Ta", "Ta", "Ta", "Ta", "Ta", "Ta", "Ta", "Ta", "Ta", "Ta", "Ta", "Ta", "Ta", "Ta", "Ta", "Ta", "Ta", "Ta", "Ta", "Ta", "B", "B", "B", "B", "B", "B", "B", "B", "B", "B", "B", "B", "B", "B", "B", "B", "B", "B", "B", "B", "B", "B", "Ta", "Ta", "Ta", "Ta", "Ta", "Ta", "Ta", "Ta", "Ta", "Ta", "Ta", "B", "B", "B", "B", "B", "B", "B", "B", "B", "B", "B", "B", "B", "B", "B", "B", "B", "B", "B", "B", "B", "B", "Ta", "Ta", "Ta", "Ta", "Ta", "Ta", "Ta", "Ta", "Ta", "Ta", "Ta", "Ta", "Ta", "Ta", "Ta", "Ta", "Ta", "Ta", "Ta", "Ta", "Ta", "Ta", "B", "B", "B", "B", "B", "B", "B", "B", "B", "B", "B"], "cartesian_positions_angstrom": [[-2.616, -4.352, -14.302], [-7.174, -2.95, -14.287], [-5.778, -5.746, -14.285], [-8.934, -7.15, -14.28], [-0.868, -0.151, -14.26], [-2.975, -11.358, -14.242], [-4.383, -8.547, -14.252], [-9.275, -14.167, -14.246], [-4.017, -1.555, -14.264], [-6.127, -12.764, -14.241], [-7.529, -9.953, -14.241], [-8.05, -5.046, -13.59], [-6.666, -7.839, -13.566], [-1.752, -2.252, -13.574], [-7.005, -14.88, -13.549], [-3.504, -6.436, -13.563], [-9.806, -9.246, -13.543], [-8.396, -12.057, -13.536], [-3.843, -13.466, -13.53], [-6.281, -0.871, -13.542], [-5.258, -10.649, -13.527], [-4.881, -3.652, -13.552], [-2.58, -4.342, -11.83], [-7.209, -3.012, -11.809], [-8.944, -7.117, -11.779], [-0.82, -0.15, -11.758], [-3.004, -11.375, -11.739], [-4.378, -8.467, -11.737], [-9.283, -14.215, -11.682], [-5.777, -5.665, -11.698], [-6.118, -12.767, -11.663], [-4.02, -1.66, -11.7], [-7.541, -9.937, -11.692], [-6.679, -7.778, -10.938], [-7.008, -14.938, -10.917], [-8.41, -12.078, -10.868], [-1.691, -2.27, -10.843], [-9.872, -9.223, -10.819], [-5.232, -10.602, -10.779], [-6.291, -0.983, -10.783], [-8.057, -5.057, -10.716], [-3.525, -6.316, -10.681], [-3.84, -13.48, -10.629], [-5.742, -5.708, -9.001], [-5.836, -13.358, -8.952], [-9.599, -13.613, -8.953], [-1.889, -5.804, -8.863], [-5.225, -1.913, -8.718], [-6.334, -9.671, -8.691], [-2.655, -1.912, -8.675], [-8.908, -9.686, -8.658], [-5.815, -15.344, -7.581], [-5.741, -7.657, -7.574], [-9.615, -11.65, -7.562], [-5.822, -3.85, -7.518], [-2.018, -3.87, -7.506], [-9.547, -7.721, -7.489], [-5.78, -0.019, -7.448], [-5.768, -11.562, -7.417], [-3.842, 0.033, -6.112], [-7.718, -11.595, -6.107], [-7.629, -7.678, -6.115], [-0.042, -0.013, -6.147], [-3.812, -11.553, -6.13], [-3.831, -7.717, -6.156], [-3.92, -3.877, -6.103], [-7.752, -3.84, -6.144], [-7.708, -13.488, -4.769], [-7.708, -9.634, -4.769], [-7.708, -5.781, -4.769], [-3.854, -13.488, -4.769], [-3.854, -9.634, -4.769], [-3.854, -5.781, -4.769], [-3.854, -1.927, -4.769], [-7.708, -1.927, -4.769], [-1.927, -1.927, -3.406], [-5.781, -13.488, -3.406], [-5.781, -9.634, -3.406], [-5.781, -1.927, -3.406], [-9.634, -13.488, -3.406], [-9.634, -9.634, -3.406], [-1.927, -5.781, -3.406], [-5.781, -5.781, -3.406], [-1.927, 0.0, -2.044], [-5.781, -11.561, -2.044], [-5.781, -7.708, -2.044], [-5.781, 0.0, -2.044], [-9.634, -11.561, -2.044], [-1.927, -7.708, -2.044], [-1.927, -3.854, -2.044], [-5.781, -3.854, -2.044], [-7.708, -3.854, -0.681], [-3.854, -15.415, -0.681], [-3.854, -11.561, -0.681], [-3.854, -3.854, -0.681], [-7.708, -15.415, -0.681], [-7.708, -11.561, -0.681], [-7.708, -7.708, -0.681], [-3.854, -7.708, -0.681], [-7.708, -1.927, 0.681], [-3.854, -13.488, 0.681], [-3.854, -9.634, 0.681], [-3.854, -1.927, 0.681], [-7.708, -13.488, 0.681], [-7.708, -9.634, 0.681], [-7.708, -5.781, 0.681], [-3.854, -5.781, 0.681], [-5.781, -5.781, 2.044], [-5.781, -1.927, 2.044], [-9.634, -13.488, 2.044], [-1.927, -5.781, 2.044], [-1.927, -1.927, 2.044], [-5.781, -13.488, 2.044], [-5.781, -9.634, 2.044], [-9.634, -9.634, 2.044], [-5.781, -3.854, 3.406], [-5.781, 0.0, 3.406], [-9.634, -11.561, 3.406], [-1.927, -3.854, 3.406], [-1.927, 0.0, 3.406], [-5.781, -11.561, 3.406], [-5.781, -7.708, 3.406], [-9.634, -7.708, 3.406], [-3.854, -7.708, 4.769], [-3.854, -3.854, 4.769], [-7.708, -15.415, 4.769], [-7.708, -7.708, 4.769], [-7.708, -3.854, 4.769], [-3.854, -15.415, 4.769], [-3.854, -11.561, 4.769], [-7.708, -11.561, 4.769], [-3.875, -5.768, 6.181], [-3.847, -1.937, 6.12], [-7.722, -13.496, 6.145], [-7.686, -5.776, 6.174], [-7.727, -1.926, 6.138], [-3.857, -13.49, 6.119], [-3.838, -9.637, 6.13], [-7.699, -9.635, 6.082], [-5.804, -9.591, 7.437], [-9.581, -9.655, 7.452], [-5.772, -1.962, 7.459], [-5.77, -13.513, 7.472], [-9.665, -13.492, 7.498], [-1.925, -5.744, 7.517], [-1.951, -1.949, 7.514], [-5.782, -5.729, 7.616], [-5.756, -11.542, 8.749], [-9.631, -7.733, 8.806], [-5.877, -0.035, 8.81], [-5.866, -15.406, 8.898], [-9.556, -11.574, 8.885], [-5.821, -7.737, 8.935], [-1.841, -3.843, 8.942], [-5.787, -3.763, 8.992], [-3.846, -10.985, 9.987], [-3.829, -8.435, 10.01], [-7.783, -0.617, 10.111], [-7.854, -15.32, 10.225], [-7.581, -11.548, 10.238], [-3.773, -3.501, 10.254], [-7.79, -7.944, 10.272], [-7.706, -3.342, 10.476], [-7.765, -13.421, 11.902], [-7.519, -6.236, 12.038], [-4.292, -5.038, 12.088], [-4.62, -12.038, 12.089], [-10.928, -14.796, 12.129], [-6.075, -9.184, 12.15], [-5.588, -2.187, 12.159], [-2.5, -0.897, 12.16], [-2.894, -7.683, 12.163], [-9.187, -10.556, 12.168], [-7.927, -1.603, 12.878], [-3.769, -9.869, 12.975], [-6.916, -11.308, 12.978], [-8.32, -8.442, 12.99], [-4.76, -0.088, 13.002], [-5.522, -14.135, 13.024], [-10.011, -12.703, 13.025], [-6.534, -4.248, 13.046], [-5.225, -7.071, 13.054], [-3.426, -2.937, 13.053], [-2.016, -5.6, 13.069], [-1.136, -3.58, 14.829], [-10.94, -14.816, 14.815], [-7.458, -6.369, 14.832], [-4.62, -11.99, 14.816], [-2.508, -0.802, 14.829], [-6.036, -9.186, 14.833], [-9.197, -10.585, 14.83], [-2.9, -7.778, 14.841], [-7.775, -13.398, 14.827], [-5.684, -2.183, 14.847], [-4.287, -4.985, 14.859], [-7.955, -1.49, 15.497], [-3.763, -9.886, 15.496], [-10.06, -12.702, 15.494], [-5.502, -14.098, 15.494], [-6.911, -11.291, 15.495], [-8.321, -8.482, 15.506], [-4.8, -0.087, 15.504], [-5.177, -7.082, 15.519], [-2.015, -5.681, 15.524], [-6.566, -4.283, 15.523], [-3.409, -2.883, 15.53], [-7.616, -9.888, 16.473], [-4.468, -8.49, 16.482], [-9.023, -7.086, 16.485], [-9.364, -14.102, 16.465], [-6.204, -12.69, 16.464], [-3.059, -11.291, 16.469], [-7.266, -2.882, 16.484], [-4.106, -1.483, 16.483], [-0.947, -0.088, 16.47], [-5.873, -5.685, 16.492], [-2.709, -4.282, 16.498], [-8.483, -11.995, 17.349], [-5.333, -10.592, 17.355], [-9.89, -9.19, 17.364], [-6.388, -0.784, 17.363], [-7.075, -14.797, 17.35], [-3.929, -13.398, 17.345], [-8.138, -4.986, 17.373], [-4.989, -3.585, 17.375], [-1.823, -2.184, 17.372], [-6.745, -7.787, 17.364], [-3.586, -6.387, 17.373], [-7.614, -9.89, 18.244], [-4.464, -8.49, 18.251], [-9.019, -7.086, 18.256], [-9.362, -14.097, 18.235], [-6.207, -12.693, 18.235], [-3.058, -11.292, 18.239], [-7.264, -2.885, 18.257], [-4.108, -1.483, 18.25], [-0.952, -0.084, 18.242], [-5.867, -5.688, 18.26], [-2.71, -4.286, 18.262], [-6.911, -11.292, 19.2], [-3.76, -9.891, 19.206], [-8.316, -8.489, 19.213], [-4.808, -0.082, 19.201], [-5.507, -14.095, 19.197], [-10.064, -12.694, 19.196], [-6.566, -4.287, 19.221], [-3.409, -2.885, 19.216], [-7.962, -1.484, 19.212], [-5.165, -7.089, 19.217], [-2.01, -5.687, 19.222], [-9.187, -10.591, 19.901], [-6.038, -9.191, 19.907], [-2.885, -7.789, 19.913], [-10.939, -14.795, 19.896], [-7.784, -13.393, 19.891], [-4.634, -11.992, 19.894], [-1.132, -3.585, 19.918], [-5.684, -2.184, 19.91], [-2.53, -0.781, 19.901], [-7.441, -6.389, 19.918], [-4.287, -4.987, 19.918], [-6.907, -11.29, 21.701], [-3.757, -9.888, 21.706], [-8.31, -8.488, 21.723], [-4.809, -0.082, 21.695], [-5.512, -14.095, 21.694], [-10.06, -12.691, 21.694], [-6.564, -4.288, 21.727], [-3.41, -2.887, 21.719], [-7.97, -1.485, 21.713], [-5.16, -7.088, 21.723], [-2.008, -5.688, 21.732], [-9.184, -10.59, 22.425], [-6.032, -9.192, 22.439], [-2.884, -7.788, 22.449], [-10.942, -14.797, 22.408], [-7.781, -13.394, 22.41], [-4.635, -11.992, 22.411], [-1.137, -3.585, 22.451], [-5.688, -2.185, 22.433], [-2.538, -0.78, 22.426], [-7.435, -6.39, 22.454], [-4.285, -4.987, 22.455]]}, "structure_relaxed_in_r2scan": {"lattice_angstrom": [[-7.707, 0.0, 0.0], [-3.854, -15.415, 0.0], [2.544, 6.354, 37.754]], "species": ["B", "B", "B", "B", "B", "B", "B", "B", "B", "B", "B", "Ta", "Ta", "Ta", "Ta", "Ta", "Ta", "Ta", "Ta", "Ta", "Ta", "Ta", "Ta", "Ta", "Ta", "Ta", "Ta", "Ta", "Ta", "Ta", "Ta", "Ta", "Ta", "P", "P", "P", "P", "P", "P", "P", "P", "P", "P", "Ga", "Ga", "Ga", "Ga", "Ga", "Ga", "Ga", "Ga", "P", "P", "P", "P", "P", "P", "P", "P", "Ga", "Ga", "Ga", "Ga", "Ga", "Ga", "Ga", "Ga", "P", "P", "P", "P", "P", "P", "P", "P", "Ga", "Ga", "Ga", "Ga", "Ga", "Ga", "Ga", "Ga", "P", "P", "P", "P", "P", "P", "P", "P", "Ga", "Ga", "Ga", "Ga", "Ga", "Ga", "Ga", "Ga", "P", "P", "P", "P", "P", "P", "P", "P", "Ga", "Ga", "Ga", "Ga", "Ga", "Ga", "Ga", "Ga", "P", "P", "P", "P", "P", "P", "P", "P", "Ga", "Ga", "Ga", "Ga", "Ga", "Ga", "Ga", "Ga", "P", "P", "P", "P", "P", "P", "P", "P", "Ga", "Ga", "Ga", "Ga", "Ga", "Ga", "Ga", "Ga", "P", "P", "P", "P", "P", "P", "P", "P", "Ga", "Ga", "Ga", "Ga", "Ga", "Ga", "Ga", "Ga", "P", "P", "P", "P", "P", "P", "P", "P", "P", "P", "Ta", "Ta", "Ta", "Ta", "Ta", "Ta", "Ta", "Ta", "Ta", "Ta", "Ta", "Ta", "Ta", "Ta", "Ta", "Ta", "Ta", "Ta", "Ta", "Ta", "Ta", "Ta", "B", "B", "B", "B", "B", "B", "B", "B", "B", "B", "B", "B", "B", "B", "B", "B", "B", "B", "B", "B", "B", "B", "Ta", "Ta", "Ta", "Ta", "Ta", "Ta", "Ta", "Ta", "Ta", "Ta", "Ta", "B", "B", "B", "B", "B", "B", "B", "B", "B", "B", "B", "B", "B", "B", "B", "B", "B", "B", "B", "B", "B", "B", "Ta", "Ta", "Ta", "Ta", "Ta", "Ta", "Ta", "Ta", "Ta", "Ta", "Ta", "Ta", "Ta", "Ta", "Ta", "Ta", "Ta", "Ta", "Ta", "Ta", "Ta", "Ta", "B", "B", "B", "B", "B", "B", "B", "B", "B", "B", "B"], "cartesian_positions_angstrom": [[-2.621, -4.337, -14.298], [-7.17, -2.931, -14.275], [-5.768, -5.732, -14.285], [-8.932, -7.133, -14.268], [-0.864, -0.131, -14.255], [-2.973, -11.342, -14.234], [-4.388, -8.536, -14.24], [-9.271, -14.154, -14.241], [-4.023, -1.539, -14.258], [-6.127, -12.752, -14.237], [-7.528, -9.935, -14.239], [-8.05, -5.025, -13.601], [-6.662, -7.816, -13.566], [-1.746, -2.235, -13.596], [-7.001, -14.869, -13.541], [-3.506, -6.433, -13.563], [-9.799, -9.234, -13.552], [-8.395, -12.045, -13.541], [-3.837, -13.448, -13.518], [-6.283, -0.85, -13.554], [-5.271, -10.636, -13.526], [-4.894, -3.639, -13.562], [-2.564, -4.325, -11.856], [-7.238, -3.001, -11.818], [-8.93, -7.095, -11.767], [-0.838, -0.146, -11.761], [-2.996, -11.347, -11.738], [-4.362, -8.451, -11.752], [-9.278, -14.188, -11.664], [-5.771, -5.643, -11.691], [-6.131, -12.761, -11.664], [-4.021, -1.624, -11.742], [-7.532, -9.914, -11.737], [-6.66, -7.768, -10.938], [-7.005, -14.912, -10.889], [-8.416, -12.044, -10.867], [-1.739, -2.267, -10.842], [-9.847, -9.19, -10.828], [-5.236, -10.599, -10.796], [-6.284, -0.979, -10.828], [-8.037, -5.05, -10.713], [-3.53, -6.268, -10.72], [-3.841, -13.47, -10.658], [-5.765, -5.719, -8.983], [-5.833, -13.323, -8.96], [-9.583, -13.669, -8.958], [-1.851, -5.802, -8.871], [-5.19, -1.908, -8.775], [-6.365, -9.677, -8.755], [-2.612, -1.914, -8.694], [-8.968, -9.677, -8.683], [-5.802, -15.334, -7.586], [-5.759, -7.68, -7.582], [-9.626, -11.662, -7.579], [-5.804, -3.839, -7.543], [-2.006, -3.871, -7.492], [-9.565, -7.718, -7.472], [-5.773, -0.049, -7.436], [-5.788, -11.54, -7.414], [-3.83, 0.033, -6.12], [-7.739, -11.598, -6.115], [-7.642, -7.68, -6.118], [-0.039, -0.015, -6.152], [-3.817, -11.552, -6.141], [-3.848, -7.72, -6.159], [-3.912, -3.88, -6.11], [-7.733, -3.838, -6.158], [-7.708, -13.488, -4.769], [-7.708, -9.634, -4.769], [-7.708, -5.781, -4.769], [-3.854, -13.488, -4.769], [-3.854, -9.634, -4.769], [-3.854, -5.781, -4.769], [-3.854, -1.927, -4.769], [-7.708, -1.927, -4.769], [-1.927, -1.927, -3.406], [-5.781, -13.488, -3.406], [-5.781, -9.634, -3.406], [-5.781, -1.927, -3.406], [-9.634, -13.488, -3.406], [-9.634, -9.634, -3.406], [-1.927, -5.781, -3.406], [-5.781, -5.781, -3.406], [-1.927, 0.0, -2.044], [-5.781, -11.561, -2.044], [-5.781, -7.708, -2.044], [-5.781, 0.0, -2.044], [-9.634, -11.561, -2.044], [-1.927, -7.708, -2.044], [-1.927, -3.854, -2.044], [-5.781, -3.854, -2.044], [-7.708, -3.854, -0.681], [-3.854, -15.415, -0.681], [-3.854, -11.561, -0.681], [-3.854, -3.854, -0.681], [-7.708, -15.415, -0.681], [-7.708, -11.561, -0.681], [-7.708, -7.708, -0.681], [-3.854, -7.708, -0.681], [-7.708, -1.927, 0.681], [-3.854, -13.488, 0.681], [-3.854, -9.634, 0.681], [-3.854, -1.927, 0.681], [-7.708, -13.488, 0.681], [-7.708, -9.634, 0.681], [-7.708, -5.781, 0.681], [-3.854, -5.781, 0.681], [-5.781, -5.781, 2.044], [-5.781, -1.927, 2.044], [-9.634, -13.488, 2.044], [-1.927, -5.781, 2.044], [-1.927, -1.927, 2.044], [-5.781, -13.488, 2.044], [-5.781, -9.634, 2.044], [-9.634, -9.634, 2.044], [-5.781, -3.854, 3.406], [-5.781, 0.0, 3.406], [-9.634, -11.561, 3.406], [-1.927, -3.854, 3.406], [-1.927, 0.0, 3.406], [-5.781, -11.561, 3.406], [-5.781, -7.708, 3.406], [-9.634, -7.708, 3.406], [-3.854, -7.708, 4.769], [-3.854, -3.854, 4.769], [-7.708, -15.415, 4.769], [-7.708, -7.708, 4.769], [-7.708, -3.854, 4.769], [-3.854, -15.415, 4.769], [-3.854, -11.561, 4.769], [-7.708, -11.561, 4.769], [-3.881, -5.762, 6.178], [-3.855, -1.935, 6.12], [-7.719, -13.492, 6.143], [-7.689, -5.777, 6.171], [-7.744, -1.928, 6.137], [-3.858, -13.489, 6.11], [-3.832, -9.634, 6.133], [-7.694, -9.633, 6.082], [-5.799, -9.586, 7.441], [-9.572, -9.67, 7.459], [-5.788, -1.974, 7.452], [-5.768, -13.532, 7.476], [-9.668, -13.478, 7.494], [-1.93, -5.729, 7.514], [-1.965, -1.929, 7.532], [-5.789, -5.735, 7.625], [-5.727, -11.548, 8.726], [-9.627, -7.728, 8.782], [-5.909, -0.033, 8.769], [-5.901, -15.395, 8.934], [-9.532, -11.577, 8.908], [-5.822, -7.739, 8.952], [-1.855, -3.828, 8.956], [-5.812, -3.767, 9.001], [-3.833, -10.996, 10.014], [-3.812, -8.422, 10.026], [-7.787, -0.605, 10.105], [-7.946, -15.398, 10.253], [-7.512, -11.521, 10.248], [-3.794, -3.436, 10.244], [-7.817, -7.986, 10.277], [-7.726, -3.326, 10.496], [-7.751, -13.42, 11.92], [-7.526, -6.235, 12.056], [-4.246, -5.021, 12.088], [-4.622, -12.036, 12.078], [-10.914, -14.802, 12.14], [-6.088, -9.155, 12.144], [-5.588, -2.166, 12.12], [-2.494, -0.897, 12.165], [-2.9, -7.71, 12.151], [-9.172, -10.582, 12.155], [-7.92, -1.628, 12.83], [-3.772, -9.876, 12.986], [-6.91, -11.295, 12.962], [-8.332, -8.453, 12.971], [-4.746, -0.074, 12.983], [-5.517, -14.147, 13.026], [-10.012, -12.701, 13.028], [-6.532, -4.238, 13.04], [-5.227, -7.061, 13.058], [-3.444, -2.922, 13.038], [-2.027, -5.616, 13.082], [-1.142, -3.59, 14.833], [-10.923, -14.83, 14.803], [-7.443, -6.368, 14.824], [-4.619, -11.994, 14.809], [-2.491, -0.809, 14.822], [-6.027, -9.183, 14.822], [-9.194, -10.588, 14.819], [-2.891, -7.783, 14.825], [-7.749, -13.402, 14.819], [-5.672, -2.192, 14.819], [-4.276, -4.986, 14.859], [-7.947, -1.495, 15.494], [-3.756, -9.892, 15.494], [-10.054, -12.71, 15.485], [-5.484, -14.105, 15.493], [-6.903, -11.288, 15.494], [-8.311, -8.484, 15.501], [-4.783, -0.093, 15.496], [-5.164, -7.087, 15.514], [-2.008, -5.683, 15.527], [-6.558, -4.282, 15.512], [-3.406, -2.882, 15.525], [-7.609, -9.89, 16.466], [-4.464, -8.494, 16.476], [-9.01, -7.09, 16.478], [-9.353, -14.109, 16.456], [-6.197, -12.69, 16.459], [-3.049, -11.298, 16.462], [-7.251, -2.883, 16.477], [-4.099, -1.486, 16.475], [-0.94, -0.092, 16.464], [-5.866, -5.686, 16.487], [-2.71, -4.281, 16.496], [-8.481, -11.998, 17.348], [-5.33, -10.594, 17.359], [-9.882, -9.186, 17.366], [-6.38, -0.786, 17.368], [-7.066, -14.797, 17.353], [-3.929, -13.401, 17.347], [-8.13, -4.984, 17.377], [-4.99, -3.584, 17.375], [-1.827, -2.186, 17.382], [-6.738, -7.79, 17.368], [-3.592, -6.391, 17.379], [-7.607, -9.893, 18.251], [-4.462, -8.49, 18.257], [-9.009, -7.089, 18.261], [-9.353, -14.098, 18.237], [-6.201, -12.696, 18.24], [-3.054, -11.296, 18.243], [-7.258, -2.888, 18.263], [-4.101, -1.485, 18.256], [-0.948, -0.084, 18.248], [-5.863, -5.689, 18.268], [-2.709, -4.286, 18.271], [-6.903, -11.294, 19.209], [-3.754, -9.893, 19.212], [-8.309, -8.489, 19.223], [-4.806, -0.085, 19.208], [-5.504, -14.098, 19.204], [-10.055, -12.695, 19.2], [-6.559, -4.286, 19.234], [-3.406, -2.886, 19.229], [-7.959, -1.487, 19.222], [-5.164, -7.092, 19.225], [-2.002, -5.687, 19.231], [-9.187, -10.59, 19.909], [-6.033, -9.193, 19.922], [-2.878, -7.788, 19.921], [-10.932, -14.799, 19.905], [-7.784, -13.395, 19.9], [-4.626, -11.996, 19.905], [-1.126, -3.589, 19.934], [-5.68, -2.185, 19.925], [-2.528, -0.785, 19.916], [-7.437, -6.389, 19.935], [-4.284, -4.99, 19.938], [-6.907, -11.291, 21.708], [-3.752, -9.888, 21.718], [-8.304, -8.488, 21.729], [-4.799, -0.083, 21.701], [-5.511, -14.099, 21.697], [-10.058, -12.694, 21.7], [-6.565, -4.287, 21.737], [-3.406, -2.889, 21.732], [-7.966, -1.487, 21.721], [-5.154, -7.088, 21.728], [-2.009, -5.69, 21.744], [-9.178, -10.59, 22.434], [-6.029, -9.189, 22.448], [-2.881, -7.786, 22.461], [-10.94, -14.8, 22.422], [-7.777, -13.397, 22.414], [-4.632, -11.996, 22.416], [-1.135, -3.59, 22.468], [-5.682, -2.182, 22.442], [-2.529, -0.78, 22.436], [-7.434, -6.395, 22.465], [-4.284, -4.991, 22.463]]}}], "notes_on_the_results": {"notes": ["in cell 1 the two interfaces together are rich in the semiconductor's anions, as the search could choose among a face's endings and add atoms; a real contact with fewer to draw on could have another barrier", "the search could add or remove atoms at the chemical potentials given, as if from a reservoir, and the interface energy includes what that gained; had the two crystals been their only source, with pure elements left over, the same cells would give 3.21 J/m², or less if those elements reacted in turn"]}, "run_times": ["structure search with the learned potential PET-MAD, 2 runs (283 to 321 atoms): 1,643 to 1,837 s each on 16 vCPUs (AMD EPYC, Intel Xeon).", "r²SCAN relaxation in our DFT code (283 atoms): 305 s on 60 vCPUs (AMD EPYC).", "r²SCAN single point in our DFT code (283 atoms): 540 s on 60 vCPUs (AMD EPYC)."]}